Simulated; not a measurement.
{"property": "XPS core-level shifts at a defect", "host": "wurtzite GaN", "formula": "GaN", "space_group": "P6_3mc", "defect": "a vacancy of N next to an interstitial H", "symbol": "v_N–H_i(+2)", "charge": 2, "series": ["Core-level shifts of the host's atoms around an interstitial guest next to a vacancy of N in wurtzite GaN"], "method": "Every value is calculated by DFT, and not measured, in the plane-wave PAW program VASP 6.6.1. The cell has 156 sites, on a lattice from r²SCAN in our DFT code, with one mean-value k-point, a cutoff of 410 eV, a finer grid for the density than usual and the PAW files Ga_d_GW, H and N. The start is the lowest state of this charge in an earlier search of many sites, shapes and spins, in r²SCAN and HSE06. Its relaxation is in the meta-GGA r²SCAN, as a closed shell. That state's bonds, charges and core levels are used to choose at most three atoms, within 5.5 Å of the defect. On that structure, r²SCAN, the screened hybrid HSE06 and the GGA PBEsol give each one's binding energy as the difference of two total energies (ΔSCF), without and with a whole core hole. Its electron leaves the cell, the valence electrons relax, and the atoms and the other core electrons are held. The hole has no spin, and there is no spin–orbit coupling. Such an energy holds a constant of the PAW file, so only its shift is given, from a reference in the same supercell. Our own code aligns each cell with the perfect one by its far atoms' core levels, and takes out the potential of a charged defect's images, as Kumagai and Oba's point charges (Phys. Rev. B 89, 195205) in the crystal's calculated static permittivity. Bader charges are from critic2, with the smooth valence density summed in the whole density's basins, so they can differ from all-electron ones. The warm-ups start from neutral atoms' density, which in a charged cell draws a harmless warning from VASP's mixer (BRMIX).", "definitions": "A positive shift is to a higher binding energy. It's that between two peaks of one sample, with one Fermi level, in the limit of few defects. A defect that moves the Fermi level also moves all the peaks together, which isn't counted. A charged defect's own potential is counted, with no screening by free carriers or by a nearby defect of the other sign. The initial-state part is from the Kohn–Sham core level in the ground state, and the screening part is the rest, which is negative where the electrons screen the hole better than at the reference. The final state is the one that an SCF with a closed shell reached, and there are no satellites, widths or intensities. Few atoms lie beside a dilute defect, so a shift doesn't show that its peak could be seen. A small v is a vacancy.", "lab_check": "This method missed its lab check, whose mark was a mean miss of 25%. On 36 shifts of a host's atom with one or two known bonds changed, r²SCAN's mean miss was 0.63 eV, or 56% of the measured shifts' mean size (59% in HSE06 and 52% in PBEsol). Of the 34 that were measured at 0.3 eV or more, it gave 33 the right sign and 1 almost no shift, but it gave the smaller shift of Si–H in silicon the wrong sign. All are lines of O, C, Si, Ge or As, so no metal's line was checked, and none was measured at a lone defect in a bulk crystal. They are of the same bond at a surface, at an interface or in a film, where its strain, screening and charge differ. Our shift was too large in 13 of the 14 where our defect was charged (mostly O–H), and too small in 15 of the 22 where it was neutral. On 6 shifts between two forms of a guest, mostly in heavily doped or implanted samples, r²SCAN's mean miss was 2.55 eV (89%), with every sign right. Most of that miss is from two shifts in SiO₂ between forms of opposite charge, which it made about 2.5 times too large.", "known_error": "In our tests in r²SCAN, a cell about twice as large moved 35 shifts at 16 charged defects by a mean 0.02 eV (1.5% of their mean size) and at most 0.08, and 12 shifts at 6 neutral ones by a mean 0.04 eV (6%) and at most 0.15, at a deep defect in silicon. A cutoff of 600 eV with harder PAW files for the light elements moved 20 shifts by a mean 0.01 eV (0.7%). Like atoms' core levels in the perfect cells differ by up to 0.04 eV, and mostly by under 0.01, so a shift of under 0.1 eV means little. Searching 61 defects again, with three times the random moves, found a lower state at 7 of their 183 stable charges (4%).", "notes": ["The H fills the vacancy, so this is simply H on that site.", "H has no core level."], "lines": [{"line": "Ga 2p", "atom": "Ga5", "which": "the Ga whose bonds the defect changes most, or one of several such, which is on or near a site of its own, 2.3 Å from the nearest part of the defect", "neighbours_in_r²SCAN": "3 N at 1.88 Å", "Bader_charge_in_r²SCAN_e": 1.53, "against": "the line of Ga in the perfect crystal", "shift_eV": {"r²SCAN": 1.53, "HSE06": 1.6, "PBEsol": 1.45}, "agreement_between_methods": "The three methods agree on the sign. They span 0.15 eV, or 10% of their mean size.", "parts_in_r²SCAN_eV": {"initial_state": 1.62, "screening": -0.09}, "alignment_and_images_included_in_r²SCAN_eV": 0.61, "reference_sites_in_r²SCAN": [{"neighbours": "4 N at 1.95 Å", "Bader_charge_e": 1.61}]}, {"line": "N 1s", "atom": "N16", "which": "of the N at and around the defect, the one with the largest initial-state shift, which is on or near a site of its own, 3.2 Å from the nearest part of the defect", "neighbours_in_r²SCAN": "4 Ga at 1.88 to 2.00 Å", "Bader_charge_in_r²SCAN_e": -1.6, "against": "the line of N in the perfect crystal", "shift_eV": {"r²SCAN": 0.97, "HSE06": 1.0, "PBEsol": 0.94}, "agreement_between_methods": "The three methods agree on the sign. They span 0.06 eV, or 6% of their mean size.", "parts_in_r²SCAN_eV": {"initial_state": 1.01, "screening": -0.04}, "alignment_and_images_included_in_r²SCAN_eV": 0.59, "reference_sites_in_r²SCAN": [{"neighbours": "4 Ga at 1.95 Å", "Bader_charge_e": -1.61}]}], "structure_in_r²SCAN": {"shape": "One H lies on a 4-fold site of N, with 4 Ga at 2.07 to 2.44 Å.", "largest_force_eV_per_Å": 0.02, "triplet_above_the_closed_shell_at_this_structure_and_k_point_eV": 3.01, "nearest_and_most_shifted_atoms": {"columns": "atom, x, y and z (Å from the defect's middle), Bader charge (e), and initial-state shift (eV; Ga 2p and N 1s) from its own site in the perfect crystal, or for one of the defect's own atoms from its reference", "rows": ["H1 -0.001 -0.006 0.076 -0.55 –", "Ga2 -1.734 -0.996 0.627 +1.52 +1.53", "Ga3 1.736 -0.996 0.627 +1.52 +1.54", "Ga4 0.001 2.018 0.630 +1.52 +1.56", "Ga5 -0.001 0.005 -2.366 +1.53 +1.62", "N6 -1.585 -0.911 2.520 -1.59 +0.95", "N7 1.590 -0.910 2.520 -1.59 +0.95", "N8 0.002 1.841 2.521 -1.59 +0.96", "Ga9 0.002 0.007 3.170 +1.63 +0.76", "N10 -1.579 -2.746 -0.083 -1.59 +0.96", "N11 1.579 -2.747 -0.082 -1.59 +0.95", "N12 3.173 0.015 -0.083 -1.59 +0.96", "N13 1.597 2.748 -0.083 -1.59 +0.96", "N14 -3.172 0.015 -0.084 -1.59 +0.96", "N15 -1.595 2.750 -0.083 -1.59 +0.96", "N16 0.001 1.861 -2.667 -1.60 +1.01", "N17 1.608 -0.921 -2.667 -1.59 +1.01", "N18 -1.608 -0.921 -2.669 -1.60 +1.01"]}, "primitive_cell_Å": ["3.1839 0.0000 0.0000", "-1.5920 2.7574 0.0000", "0.0000 0.0000 5.1846"], "supercell_matrix": [[3, -1, 1], [-2, -3, 2], [1, -2, -2]], "nearest_image_Å": 12.6}, "run_times": ["r²SCAN relaxation in VASP, with core levels and a triplet's single point (156 atoms): 1,772 s on 16 vCPUs (AMD EPYC).", "r²SCAN relaxation of the perfect cell in VASP, with core levels (156 atoms): 701 s on 16 vCPUs (AMD EPYC).", "r²SCAN single point in VASP, and its Bader charges in critic2, 2 runs (156 atoms): 605 to 761 s each on 16 vCPUs (AMD EPYC).", "r²SCAN single points without a core hole and with each, in VASP, from a semilocal warm-up, 3 runs (156 atoms): 970 to 3,313 s each on 16 vCPUs (AMD EPYC).", "HSE06 single point without a core hole, in VASP, from a semilocal warm-up, 2 runs (156 atoms): 2,990 to 3,015 s each on 16 vCPUs (AMD EPYC).", "HSE06 single point with a core hole, in VASP, from a semilocal warm-up, 4 runs (156 atoms): 1,786 to 2,808 s each on 16 vCPUs (AMD EPYC, Intel Xeon).", "PBEsol single points without a core hole and with each, in VASP, from a semilocal warm-up, 3 runs (156 atoms): 486 to 1,462 s each on 16 vCPUs (AMD EPYC, Intel Xeon).", "PBEsol single point without a core hole, in VASP, from a semilocal warm-up (156 atoms): 181 s on 16 vCPUs (Intel Xeon)."]}